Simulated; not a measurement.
{"material": "A free film of polar orthorhombic (Pca2₁) Hf0.5Zr0.5O2 with (110) faces, 8 layers of cations thick, at its crystal's own lattice, with 3 × (O added as a peroxide) on each face of the cell", "series": ["A free film of polar orthorhombic (Pca2₁) Hf0.5Zr0.5O2 with (110) faces, 8 layers of cations thick, at its crystal's own lattice, with both faces ended alike. What changes is the ending.", "A free film of a compound in the phase polar orthorhombic (Pca2₁) with (110) faces, 8 layers of cations thick, at its crystal's own lattice, with 3 × (O added as a peroxide) on each face of the cell. What changes is the compound.", "A free film of Hf0.5Zr0.5O2 with faces that come from the fluorite cube's {110}, 8 layers of cations thick, at its crystal's own lattice, with 3 × (O added as a peroxide) on each face of the cell. What changes is the phase and its face.", "A free film of polar orthorhombic (Pca2₁) Hf0.5Zr0.5O2 with (110) faces, 8 layers of cations thick, at its crystal's own lattice, with n × (O added as a peroxide) on each face of the cell. What changes is the number n."], "method": "Plane-wave PAW DFT in VASP 6.6.1, with static nuclei and a 600 eV cutoff, on a neutral periodic film of Zr8Hf8O38 with 14 Å of vacuum and a dipole correction. It was cut from the crystal's r²SCAN+rVV10 structure (indexed on a cell of 5.249, 5.038 and 5.061 Å at 90.0°, 90.0° and 90.0°), with a face of 5.061 × 7.274 Å at 90.0°. Hf and Zr fill alternate planes, which cross the film. Energies are on a 2×1 k-mesh that is shifted off Γ. Levels are on a 2×2 one with Γ, which can miss a band's edge, and so are HSE06's energies, as differences from r²SCAN+rVV10's. One-shot HSE06 is HSE06's energy and levels on r²SCAN+rVV10's orbitals, without self-consistency. There is no vibrational energy, substrate or electrode. The learned potential PET-MAD, with an electrostatic term of ours, relaxed 429 arrangements of a face on 1 cut of the crystal, with the inside held, and then 48 whole films. It also relaxed 10 starts made from the forms that like films take at another thickness or strain, in a smaller cell or in a like compound, or from its own with Hf and Zr exchanged. With steps from PET-MAD, r²SCAN+rVV10 relaxed 3 structures, and this is the lowest that keeps the phase. The others ended +0.00 and +0.01 eV from it. No larger cell was searched, and no other phase unless this film or a like one fell into it. Every atom was free, with no symmetry. The other functionals' values are single points on that structure and on its crystal's. By our own marks, a film keeps its phase if at most a twentieth of its middle layers' bonds break, as few are new, and as vectors they lie within 0.35 Å of the crystal's on average. A bond that moves by over 1.2 Å counts as broken.", "known_errors": ["We have no measured energy for this sort of ending.", "The crystals' ionisation energies in HSE06, one-shot or self-consistent, against 9 from photoemission on oxides and GaN: 7% off on average (our mark is 10%), and 3 are too large in size; the changes between them are 71% off (mark 50%), and 24 of 27 go the right way. This missed our marks.", "A search with twice the effort, from another seed, found a lower form, by over 0.02 J/m², in 3 of 34 films with an ending or moved ions that keep their phase. The largest gain was 0.09 J/m², or 8% of their mean surface energy.", "The records give the forms so found, but a film with no such start may have missed as much.", "In PBEsol, Quantum ESPRESSO's energies for each area differ from VASP's by 1.1% on average, in 82 of our bare films.", "On average over the 306 of our bare Hf0.5Zr0.5O2 films that had both, one-shot HSE06 differs from self-consistent HSE06 by 0.2% in the energy for each area, +0.05 eV (+0.6%) in the ionisation energy and +0.13 eV (+2.4%) in the gap."], "thickness_at_the_crystal's_density_nm": 1.45, "r²SCAN+rVV10_phase": "Of the 78 bonds that its middle has as cut, it has broken 0, and it has made 0 new. As vectors they lie 0.06 Å from the crystal's. The coordination there is 6.8. So it keeps its phase.", "energies": {"about": "The film's energy over that of its crystal and the gases, for the area of its two faces, so it's their mean. The cell takes up 3 O2, as free molecules at 0 K.", "surface_energy_J_per_m2": {"r²SCAN+rVV10": 2.497, "r²SCAN": 2.379, "PBEsol": 2.061, "LDA": 1.9, "one-shot HSE06": 2.405, "spread_as_percent_of_the_main_value": 24}, "the_compound's_usual_phase": "monoclinic (P2₁/c)", "the_film's_energy_over_that_phase's_crystal_and_the_gases_meV_per_cation": {"r²SCAN+rVV10": 756.5, "r²SCAN": 738.6, "PBEsol": 647.7, "LDA": 589.7, "one-shot HSE06": 757.3}, "its_own_crystal's_part_of_that_meV_per_cation": {"r²SCAN+rVV10": 39.3, "r²SCAN": 55.3, "PBEsol": 55.8, "LDA": 43.9, "one-shot HSE06": 66.7}, "coverage": "8.15 × (O added as a peroxide) per nm²", "energy_of_the_change_from_the_bare_film_eV": {"for": "each (O added as a peroxide)", "r²SCAN+rVV10": 0.409, "r²SCAN": 0.503, "PBEsol": 0.36, "LDA": 0.089, "one-shot HSE06": 0.622, "methods_agree_on_the_sign": "yes"}}, "r²SCAN+rVV10_stress": {"about": "The film's stress beyond its crystal's, as the mean of its two faces. It's positive where a face would shrink, and x is along the cell's first axis.", "surface_stress_N_per_m": {"xx": -3.05, "yy": -0.05, "xy": -0.4}}, "r²SCAN+rVV10_polarisation": {"cations'_mean_shift_against_the_anions_along_x_y_and_the_normal_A": {"in_the_crystal": [-0.289, 0.0, 0.0], "in_the_film's_middle": [-0.283, -0.001, -0.001]}, "about_that_shift": "The film's is the crystal's, plus the mean change in each middle cation's offset from the centre of the 8 anions that are its nearest in the unstrained crystal.", "that_shift_in_the_middle_along_the_crystal's_as_percent_of_it": 98}, "levels_eV": {"the_top's_vacuum_over_the_bottom's": {"r²SCAN+rVV10": -0.4, "r²SCAN": -0.41, "PBEsol": -0.36, "LDA": -0.35}, "about_the_edges": "Against the vacuum beside each face. The film's own edges are its last filled and first empty levels, wherever in the film they lie. The crystal's edges are those of the bulk, placed by the mean potential at the middle layers' cations, so they leave out surface states and confinement.", "the_film's_own_edges": {"r²SCAN+rVV10": {"top": {"ionisation_energy": 7.1, "electron_affinity": 4.37}, "bottom": {"ionisation_energy": 7.51, "electron_affinity": 4.78}, "gap": 2.74}, "one-shot HSE06": {"top": {"ionisation_energy": 7.88, "electron_affinity": 3.82}, "bottom": {"ionisation_energy": 8.29, "electron_affinity": 4.23}, "gap": 4.06}}, "the_crystal's_edges": {"r²SCAN+rVV10": {"top": {"ionisation_energy": 8.74, "electron_affinity": 4.15}, "bottom": {"ionisation_energy": 9.15, "electron_affinity": 4.57}, "gap": 4.58}, "one-shot HSE06": {"top": {"ionisation_energy": 9.49, "electron_affinity": 3.66}, "bottom": {"ionisation_energy": 9.9, "electron_affinity": 4.07}, "gap": 5.83}}, "change_in_the_crystal's_ionisation_energy_from_the_bare_film_as_the_faces'_mean": {"r²SCAN+rVV10": 2.79, "one-shot HSE06": 2.79, "methods_agree_on_the_sign": "yes"}, "a_triplet's_energy_over_this_state_in_r²SCAN+rVV10": "about 3.1. "}, "r²SCAN+rVV10_structure": {"about": "Coordinations are Hoppe's effective ones, with their weighted bond lengths. An anion's charge is Bader's, with its hydrogens'. A face's anions are those down to 1.2 Å under its outer layer of cations.", "space_group_within_0.05_A": "P1", "its_cut_leaves_two_like_faces": true, "the_crystal": {"coordination": 6.8, "bond_A": 2.139, "bader_charge_e": 2.67, "anions": ["4 O on 3 cations at 2.11 Å, -1.33 e", "4 O on 4 cations at 2.18 Å, -1.34 e"]}, "layers_of_cations_from_the_top": {"coordination": [6.9, 6.7, 6.8, 6.8, 6.8, 6.8, 6.5, 6.5], "bond_A": [2.137, 2.127, 2.142, 2.139, 2.138, 2.142, 2.116, 2.104], "bader_charge_e": [2.61, 2.67, 2.68, 2.67, 2.67, 2.67, 2.65, 2.59]}, "spacings_between_them_A": [1.646, 2.015, 1.601, 2.038, 1.611, 2.014, 1.669], "their_changes_from_the_crystal's_percent": [4.4, -2.1, 1.6, -1.0, 2.2, -2.2, 5.9], "each_face's_anions_and_any_foreign_ones_inside": {"top": ["2 O on 3 cations at 2.07 Å, -1.31 e", "2 O of a peroxide on 1 cation at 2.03 Å, -0.52 e", "2 O of a peroxide on 2 cations at 2.21 Å, -0.67 e", "2 O of a peroxide on 3 cations at 2.22 Å, -0.78 e"], "bottom": ["2 O on 3 cations at 2.08 Å, -1.29 e", "3 O of a peroxide on 1 cation at 2.00 Å, -0.57 e", "1 O of a peroxide on 2 cations at 2.18 Å, -0.60 e", "2 O of a peroxide on 3 cations at 2.20 Å, -0.79 e"]}, "cell_A": [[5.061, 0.0, 0.0], [0.0, 7.274, 0.0], [0.0, 0.0, 29.3]], "fractional_positions": {"O": "0.5128 0.3940 0.7607; 0.0077 0.6144 0.7602; 0.8998 0.0251 0.7584; 0.0877 0.1160 0.7273; 0.5103 0.5344 0.7246; 0.0021 0.4962 0.7199; 0.5765 0.0032 0.6960; 0.1082 0.7982 0.6788; 0.4958 0.2978 0.6544; 0.9955 0.2853 0.6531; 0.6082 0.6807 0.6517; 0.4971 0.0014 0.6014; 0.1076 0.6062 0.6012; 0.9950 0.9851 0.5974; 0.6107 0.4875 0.5718; 0.1108 0.2787 0.5572; 0.4982 0.7822 0.5304; 0.6056 0.1597 0.5273; 0.9974 0.7633 0.5267; 0.5004 0.4845 0.4776; 0.1084 0.0855 0.4772; 0.9991 0.4644 0.4734; 0.6159 0.9683 0.4466; 0.1142 0.7574 0.4335; 0.4987 0.2640 0.4079; 0.0023 0.2435 0.4037; 0.5984 0.6471 0.4019; 0.0020 0.9362 0.3530; 0.1004 0.5580 0.3514; 0.5032 0.9811 0.3490; 0.6155 0.4383 0.3239; 0.1264 0.2398 0.3129; 0.4794 0.7371 0.2865; 0.9272 0.1590 0.2809; 0.9770 0.7529 0.2766; 0.4438 0.1210 0.2487; 0.9867 0.6162 0.2394; 0.3968 0.3083 0.2394", "Zr": "0.7780 0.7660 0.7173; 0.2454 0.0478 0.6577; 0.7466 0.2397 0.5940; 0.2467 0.5273 0.5347; 0.7474 0.7193 0.4691; 0.2511 0.0048 0.4108; 0.7580 0.2059 0.3484; 0.2608 0.4992 0.2816", "Hf": "0.7397 0.2538 0.7158; 0.2579 0.5311 0.6631; 0.7477 0.7538 0.5892; 0.2472 0.0105 0.5393; 0.7485 0.2363 0.4657; 0.2483 0.4946 0.4141; 0.7450 0.7103 0.3390; 0.2470 0.9640 0.2919"}}, "run_times": ["a crystal's r²SCAN+rVV10 relaxation in VASP, with steps from PET-MAD, 2 runs (12 atoms): 219 to 255 s each on 16 vCPUs (AMD EPYC).", "a search of the faces with the learned potential PET-MAD, 5 runs (48 to 54 atoms): 135 to 310 s each on 16 vCPUs (AMD EPYC, Intel Xeon).", "a film's r²SCAN+rVV10 relaxation in VASP, with steps from PET-MAD, 4 runs (48 to 54 atoms): 415 to 1,273 s each on 16 vCPUs (AMD EPYC, Intel Xeon).", "relaxations with the learned potential PET-MAD, 6 runs (48 to 54 atoms): 29 to 72 s each on 8 vCPUs (AMD EPYC, Intel Xeon).", "a film's single points in VASP, in r²SCAN+rVV10, r²SCAN, PBEsol and the LDA, with Bader's charges by critic2, 2 runs (48 to 54 atoms): 600 to 889 s each on 16 vCPUs (AMD EPYC).", "a film's r²SCAN+rVV10 single point in VASP, as a triplet (54 atoms): 1,248 s on 16 vCPUs (AMD EPYC).", "a film's one-shot HSE06 single point in VASP, after one in r²SCAN+rVV10, 2 runs (48 to 54 atoms): 728 to 869 s each on 16 vCPUs (AMD EPYC).", "a crystal's single points in VASP, in r²SCAN+rVV10, r²SCAN, PBEsol and the LDA, with Bader's charges by critic2 (12 atoms): 133 s on 8 vCPUs (AMD EPYC).", "a crystal's one-shot HSE06 single point in VASP, after one in r²SCAN+rVV10, 3 runs (12 atoms): 177 to 210 s each on 8 vCPUs (AMD EPYC).", "a crystal's single points in VASP, in r²SCAN+rVV10, r²SCAN, PBEsol and the LDA, with Bader's charges by critic2, 2 runs (12 atoms): 215 to 322 s each on 16 vCPUs (AMD EPYC).", "a film's HSE06 single point in VASP, after one in r²SCAN+rVV10 (48 atoms): 4,729 s on 32 vCPUs (AMD EPYC).", "a crystal's HSE06 single point in VASP, after one in r²SCAN+rVV10 (12 atoms): 884 s on 32 vCPUs (AMD EPYC).", "a molecule's r²SCAN+rVV10 relaxation in VASP, with steps from PET-MAD, and its single points in the other functionals (2 atoms): 832 s on 16 vCPUs (AMD EPYC)."]}